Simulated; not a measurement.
{"formula": "ZnAl2Te4", "space_group": "I-4", "property": "lattice thermal conductivity", "of": {"temperature_K": 300}, "method": {"name": "the phonons' Boltzmann equation with three-phonon, four-phonon and isotope scattering, and wave-like tunnelling between branches, on forces from r²SCAN+rVV10", "program": "The DFT code, phono3py 4.13 and FourPhonon 1.3, with our own scripts for the force constants", "known_error": "In our test of r²SCAN near 300 K on 44 crystals that are bonded in three dimensions, it lay typically 13% above single crystals' measured values and 50% above polycrystals', and one in ten was off by a factor of 2."}, "notes": ["The conductivity is a mean over directions, for the perfect lattice as it is at 0 K, whether or not that survives to this temperature.", "The force constants were fitted to the forces in 206 randomly displaced supercells, with Born charges found by perturbation theory with r²SCAN.", "The strongest bonds set the cubic forces' share, which says little of a loosely held atom.", "The carriers' medians are weighted by the heat that each mode carries, and that of the free path needn't be the product of the other two. These medians follow whichever modes still carry the heat, so more scattering can raise them.", "Branches are counted from the lowest at each wavevector.", "The phonons' mesh has 1,694 wavevectors, and a listed mode's share of the heat is that of all its equivalent wavevectors together. The modes nearest Γ also stand for the longer waves that the mesh misses, so their shares, and those of the lowest frequencies, depend on the mesh.", "Tunnelling between branches is in the conductivity, and is left out of the shares of the heat and of the medians.", "The grains' walls are taken to scatter every phonon. The values by axis within one grain have the bulk crystal's tunnelling.", "Wavevectors q are in the reciprocal axes of the conventional cell.", "The values leave out spin–orbit coupling.", "The remaining notes are on the crystal's structure and ground state.", "The gap in r²SCAN+rVV10 is typically 20 to 30% too narrow, by our tests.", "With spin–orbit coupling a gap in r²SCAN+rVV10 is usually too narrow, so it needn't be nearer the real one than the gap without."], "structure": {"cell": {"a": 6, "c": 11.829}, "sites": [["Zn", "2a", 0, 0, 0], ["Al", "2b", 0, 0, 0.5], ["Al", "2c", 0, 0.5, 0.25], ["Te", "8g", 0.2349, 0.2617, 0.6328]], "relaxed_in": "r²SCAN+rVV10", "starting_structure": "a calculated one from the Materials Project"}, "values": {"conductivity_W_per_m_K": 6.3, "conductivity_by_axis_W_per_m_K": {"a": 6.1, "b": 6.1, "c": 6.5}, "isotopically_pure_conductivity_W_per_m_K": 6.5, "conductivity_in_100_nm_grains_W_per_m_K": 3.3, "conductivity_by_axis_within_one_100_nm_grain_W_per_m_K": {"a": 3.3, "b": 3.3, "c": 3.4}, "frequency_below_which_heat_is_carried_in_100_nm_grains_cm-1": {"50%": 45, "90%": 85}, "percent_of_heat_by_the_lowest_three_branches_in_100_nm_grains": 67, "lattice_thermal_diffusivity_mm2_per_s": 4.9, "isochoric_heat_capacity_MJ_per_m3_K": 1.28, "heat_carriers": {"median_free_path_nm": 94, "median_speed_km_per_s": 1.9, "median_lifetime_ps": 45, "percent_of_heat_capacity_that_carries_half_the_heat": 1.6}, "frequency_below_which_heat_is_carried_cm-1": {"50%": 35, "90%": 75}, "percent_of_heat_by_frequency_cm-1": {"0 to 20": 19, "20 to 30": 18, "30 to 40": 21, "40 to 50": 17, "50 to 60": 7, "60 to 70": 5, "70 to 80": 6, "80 to 90": 3, "over 90": 4}, "percent_of_heat_by_branch": {"1": 32, "2": 28, "3": 20, "4": 2, "5": 2, "6": 4, "7 to 21": 11}, "modes_that_carry_the_most_heat": [{"branch": 3, "at": "q = (1/11, 0, 0)", "equivalent_wavevectors": 4, "frequency_cm-1": 17, "speed_km_per_s": 3.3, "lifetime_ps": 160, "percent_of_heat": 2.7}, {"branch": 3, "at": "q = (1/11, 0, 1/7)", "equivalent_wavevectors": 8, "frequency_cm-1": 24, "speed_km_per_s": 3.6, "lifetime_ps": 78, "percent_of_heat": 2.5}, {"branch": 1, "at": "q = (1/11, 0, 1/7)", "equivalent_wavevectors": 8, "frequency_cm-1": 11, "speed_km_per_s": 1.8, "lifetime_ps": 280, "percent_of_heat": 2.0}, {"branch": 1, "at": "q = (1/11, 0, 0)", "equivalent_wavevectors": 4, "frequency_cm-1": 12, "speed_km_per_s": 2.4, "lifetime_ps": 200, "percent_of_heat": 1.8}, {"branch": 2, "at": "q = (1/11, 0, 1/7)", "equivalent_wavevectors": 8, "frequency_cm-1": 17, "speed_km_per_s": 2.5, "lifetime_ps": 110, "percent_of_heat": 1.7}, {"branch": 2, "at": "q = (1/11, 0, 0)", "equivalent_wavevectors": 4, "frequency_cm-1": 13, "speed_km_per_s": 2.4, "lifetime_ps": 190, "percent_of_heat": 1.6}, {"branch": 2, "at": "q = (1/11, 1/11, 1/7)", "equivalent_wavevectors": 8, "frequency_cm-1": 16, "speed_km_per_s": 2.1, "lifetime_ps": 150, "percent_of_heat": 1.5}, {"branch": 3, "at": "q = (0, 0, 1/7)", "equivalent_wavevectors": 2, "frequency_cm-1": 14, "speed_km_per_s": 3.4, "lifetime_ps": 230, "percent_of_heat": 1.4}], "heat_capacity_weighted_anharmonic_linewidth_percent_of_frequency": 0.7, "cubic_forces_at_classical_thermal_displacements_percent_of_harmonic": 18, "four_phonon_percent_of_heat_carrying_phonons_scattering": 8, "tunnelling_percent_of_conductivity": 1}, "ground_state": {"method": "r²SCAN+rVV10", "program": "dft", "energy_above_hull_meV_per_atom": 0, "magnetic_order": "none"}, "notes_on_the_results": {"notes": ["The conductivity would be 10% higher without four-phonon scattering, and 2% lower in the relaxation-time approximation.", "Our own correction for the longest sound waves, which phono3py's mesh samples poorly, gives 9% of the conductivity.", "By the fitted force constants, the lowest optical mode at Γ is 64 cm⁻¹, moving the atoms mostly perpendicular to c, with 78% of its kinetic energy on Te and 18% on Zn; and the lowest mode of the waves that double the cell, at q = (1/2, 1/2, 0), is 39 cm⁻¹, with 78% of its kinetic energy on Te and 14% on Zn. Under 40 cm⁻¹ the fit can be off by tens of cm⁻¹, and can hide a weak instability.", "A separate calculation of its harmonic spectrum, by frozen waves, found no imaginary mode at its own wavevectors."]}, "run_times": {"this_property": ["Drawing of randomly displaced supercells: 1 s on 4 vCPUs (AMD EPYC).", "r²SCAN+rVV10 single point, 162 runs: from 7 s (35 atoms, 6 k-points) to 26 s (35 atoms, 12 k-points) on 16 vCPUs (AMD EPYC), summing to 31 min.", "r²SCAN+rVV10 single point, 48 runs (21 atoms): from 17 s to 22 s (both of those: 12 k-points) on 4 vCPUs (AMD EPYC), summing to 16 min.", "r²SCAN DFPT permittivity and Born charges with their ground state (7 atoms, 75 k-points, 7×7×7 k-mesh for the density and further k-points of its own for the field's response): 25 s on 16 vCPUs (AMD EPYC).", "phono3py and FourPhonon, phonon Boltzmann transport with three-phonon scattering and randomly sampled four-phonon processes, after a fit of force constants to given forces (7 atoms, 1,694 three-phonon q-points): 4.2 min on 16 vCPUs (AMD EPYC).", "Together these used 11 vCPU-hours."]}}